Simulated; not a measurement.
{"formula": "K2AlF5·H2O", "space_group": "Cmcm", "property": "point defect", "of": {"defect": "interstitial F"}, "method": {"name": "r²SCAN supercell at one k-point, searched from several starting structures in PBEsol, corrected for its size, and set against HSE06's band edges", "program": "VASP 6.6.1, with our DFT code for the band edges and the permittivity, and pydefect 0.10.1 for the correction"}, "notes": ["Charges from +1 to −1 were calculated, in a supercell of 88 atoms whose images lie 11.0 Å apart. There, at one mean-value k-point, away from Γ, VASP relaxed nine defect structures with PBEsol, and then, with r²SCAN, the best at each charge that the defect held. A relaxation stops, often at its first step in the second functional, once it is predicted to gain under 4 meV more in the first or 8 meV in the second, and that gain is counted. One that runs out of steps may have up to 50 meV left. The size correction (after Kumagai and Oba) uses a static permittivity of 5.5 to 6.1 by axis.", "Each charge's spin was chosen at a k-point that splits degenerate levels, and in PBEsol unless another came close there, so a higher one may be the true one. Only its likeliest places were calculated, so a lower one may have been missed. Only the nearest neighbours are listed, so longer bonds may be left out.", "The remaining notes are on the crystal's structure and ground state.", "The gap in r²SCAN is typically 20 to 30% too narrow, by our tests."], "caution": "Some of these results are doubtful; see the notes after them.", "structure": {"cell": {"a": 9.045, "b": 7.992, "c": 7.489}, "sites": [["K", "8g", 0.2161, 0.2809, 0.25], ["Al", "4a", 0, 0, 0], ["O", "4c", 0, 0.5315, 0.25], ["H", "8f", 0, 0.3938, 0.6474], ["F", "4c", 0, 0.0016, 0.25], ["F", "8e", 0.1967, 0, 0], ["F", "8f", 0, 0.2238, 0.5]], "relaxed_in": "r²SCAN", "starting_structure": "a measured one from the Crystallography Open Database"}, "values": {"stable_charges": null, "transition_levels": null, "formation_energy_with_fermi_level_at_valence_band_top_eV": null, "formation_energy_with_fermi_level_in_mid_gap_eV": null}, "ground_state": {"method": "r²SCAN", "program": "our DFT code", "energy_above_hull_meV_per_atom": 0, "magnetic_order": "none"}, "notes_on_the_results": {"notes": ["The band edges are HSE06's, by our DFT code, 8.4 eV apart. Aligned by the mean electrostatic potential, HSE06's valence-band top lies 0.98 eV below r²SCAN's, and its conduction-band bottom 0.27 eV above r²SCAN's, whose gap is 7.11 eV with the supercell's settings. Unless it is said below, a deep level stays put while those edges move, so its depth changes by that edge's shift.", "The defect's levels aren't settled, since at a charge of +1 a run didn't finish or didn't settle.", "The study goes on without counting those runs of the defect, so none of the numbers below is settled. As the Fermi level rises through the gap, the defect's charge goes from +1 to 0, then −1. (+1/0) lies 1.56 eV above the valence-band top and 6.79 eV below the conduction-band bottom. (0/−1) lies 2.84 eV above the valence-band top and 5.52 eV below the conduction-band bottom. A missing state could only deepen the acceptor level.", "At a charge of −1, it has 1 H at 1.36 Å, and one O atom has moved 0.8 Å away from it. At a charge of 0, with one unpaired electron and 96% of the atoms' spin on one F and one O, it has 1 O at 1.94 Å and 2 H at 2.02 to 2.07 Å, and one O atom has moved 0.9 Å away from it. At a charge of +1, it has 1 O at 1.44 Å.", "Formation energy, not settled: 1.58 eV with the Fermi level in mid-gap (1.36 eV at the valence-band top and −2.60 eV at the conduction-band bottom), under the conditions of growth that favour the defect most, with a chemical potential, counted from the element at 0 K, of −2.52 eV for F, in equilibrium with O₂ gas at 1000 K and 1 bar, solid K₂AlF₅ (structure by analogy), solid KHF₂ from the Materials Project and solid (H₃O)₂KAlF₆ from the Materials Project. Under the conditions that favour it least, it costs 0.85 eV more. Where the energy is below zero, the defect would form until it had moved the Fermi level.", "At a charge of 0 the defect can capture an electron from the conduction-band bottom, which frees 5.52 eV. Its luminescence isn't settled, since its levels aren't, so these numbers are only for information. The atoms then move, by 10.4 amu^½ Å in mass-weighted distance, and give 3.27 eV to phonons, so the emission peaks at 2.25 eV. Of that relaxation, 0.64 eV is the correction for the cell's size, mostly for the ions' polarisation beyond it. The motion and its forces are only those within the cell. By the forces that set off that motion, the phonons' mean energy is 101 meV, and so the Huang–Rhys factor is 32. That makes the band 1.36 eV wide at half its height in the cold, and 1.38 eV at 300 K. The two states' parabolas cross 0.39 eV up, which is the classical barrier to capture without light. Any error in HSE06's gap passes into these energies.", "At a charge of +1 at least one starting structure didn't settle, or rearranged the whole cell, and is left out."], "on_the_method": {"known_error": "This sort of defect wasn't checked systematically, but donors' levels deeper than 0.1 eV were 0.4 eV from measured ones on average, and anion vacancies' 0.6 eV; formation energies were 0.5 eV off for Schottky and Frenkel pairs, nearly all in halides, and a like calculation of neutral oxygen vacancies was 0.8 eV off."}}, "run_times": {"this_property": ["Our DFT code, r²SCAN single point (22 atoms, 36 k-points): 26 s on 4 vCPUs (Intel Xeon).", "Our DFT code, HSE06 single point (22 atoms, 3×3×3 k-mesh): 17 s on 16 vCPUs (AMD EPYC).", "Our DFT code, r²SCAN single point with band energies (22 atoms, 64 k-points, bands at 4 k-points): 22 s on 4 vCPUs (Intel Xeon).", "Our DFT code, r²SCAN DFPT Γ-point phonons, permittivity and Born charges with their ground state (22 atoms, 36 k-points, further k-points of its own for the field's response): 30 s on 16 vCPUs (AMD EPYC).", "pydefect, finite-size charge corrections, 7 runs: 2 to 4 s each on 4 vCPUs, summing to 20 s.", "Its runs, timed or not, include those on the perfect crystal, and any on an element, but not those behind its hull of competing phases."]}}